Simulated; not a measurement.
{"formula": "GaBi", "space_group": "C2/m", "property": "Bader charges", "method": {"name": "r²SCAN+rVV10, with Bader's analysis of the density", "program": "our DFT code", "known_error": "In our tests on over 100 crystals, our DFT code's and VASP's mean charges of an element differed by 0.01 e in the median, and by about 0.3 e at most, in perchlorates, where our DFT code's match a calculation with all the electrons."}, "notes": ["A Bader charge is not an oxidation state: in a salt it's usually smaller, and in an alloy it also counts how the atoms share the space.", "Our own script averages the atoms' charges, and gives any maximum of the density on a bond between two like atoms of a non-metal or metalloid to those atoms.", "Electrons between the atoms, as in an electride, count as an atom's unless the density has a maximum there.", "The values leave out spin–orbit coupling.", "The remaining notes are on the crystal's structure and ground state.", "The crystal's structure is within 0.1 Å of space group Immm."], "caution": "The crystal's structure or ground state is in some doubt; see the notes after the results.", "values": {"mean_charges_e": {"Ga": 0.03, "Bi": -0.03}, "mean_basin_volumes_Å3": {"Ga": 19.7, "Bi": 33.0}}, "structure": {"cell": {"a": 20.054, "b": 3.215, "c": 3.311, "beta": 99.08}, "sites": [["Ga", "4i", 0.2123, 0, 0.214], ["Bi", "4i", 0.0851, 0, 0.5898]], "relaxed_in": "r²SCAN+rVV10", "starting_structure": "a calculated one from the Alexandria database"}, "ground_state": {"method": "r²SCAN+rVV10", "program": "our DFT code", "energy_above_hull_meV_per_atom": 122, "magnetic_order": "none"}, "notes_on_the_results": {"notes": ["The remaining notes are on the crystal's structure and ground state.", "The crystal's relaxation began in space group P-1 with 4 atoms in the primitive cell, and ended within 0.03 Å of the higher symmetry of space group C2/m.", "Another structure of this formula, one from the Materials Project in space group F-43m, lies 118 meV per atom below the crystal."]}, "run_times": {"this_property": ["Our DFT code, r²SCAN+rVV10 single point with Bader charges (4 atoms, 2,240 k-points): 24 s on 16 vCPUs (AMD EPYC)."]}}